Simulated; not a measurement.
{"formula": "K5Te3", "space_group": "I4/m", "property": "Seebeck coefficient against doping and temperature", "of": {"carriers": "holes"}, "method": {"name": "Boltzmann equation at a constant relaxation time, on HSE06's bands with spin–orbit coupling, as our own script fitted them to its levels and r²SCAN's", "program": "The DFT code and BoltzTraP2 26.3.1", "known_error": "In our tests on 16 doped crystals with gaps under 1 eV in r²SCAN, it missed 66 measured coefficients by 20 μV/K in the median, and nine in ten by under 70. Our checks add no k-points between the lines that a note describes, so a value can occasionally be off by several times what they show, above all where many bands cross near an edge, as in a supercell."}, "notes": ["Each mass is that of one parabolic band with as many holes and the same conductivity or Seebeck coefficient. Those are of the holes alone, and count the undoped crystal's own among them.", "While one sign of carrier conducts, the coefficient depends on how the relaxation time changes with energy, and not on its length. The second set of values has scattering in proportion to the density of states, which in doped crystals missed measurements by more, nearly always falling short, and sometimes had the wrong sign.", "Doping only moves the Fermi level in the static crystal's bands, which is crude at 10²¹ per cm³. Phonon drag and polarons are left out, and whether the crystal can be so doped or so heated isn't calculated."], "caution": "Some of these results are doubtful; see the notes after them.", "structure": {"cell": {"a": 13.618, "c": 6.384}, "sites": [["K", "4d", 0, 0.5, 0.25], ["K", "8h", 0.088, 0.2191, 0], ["K", "8h", 0.2749, 0.4094, 0], ["Te", "4e", 0, 0, 0.2797], ["Te", "8h", 0.1558, 0.6561, 0]], "relaxed_in": "r²SCAN+rVV10", "starting_structure": "a measured one from the Crystallography Open Database"}, "values": {"net_doping_per_cm3": [1e+18, 1e+19, 1e+20, 1e+21], "seebeck_coefficient_microvolt_per_K": {"300 K": [705, 507, 309, 111], "600 K": [-489, 475, 355, 155], "900 K": [-433, -426, 233, 187]}, "seebeck_coefficient_with_scattering_by_density_of_states_microvolt_per_K": {"300 K": [693, 495, 300, 118], "600 K": [-776, -66, 341, 150], "900 K": [-492, -548, -411, 155]}, "seebeck_coefficient_by_axis_microvolt_per_K": {"a": {"300 K": [692, 494, 296, 110], "600 K": [744, 555, 357, 160], "900 K": [null, null, 385, 186]}, "c": {"300 K": [714, 516, 317, 111], "600 K": [-582, 431, 354, 152], "900 K": [-442, -459, 160, 188]}}, "conductivity_over_relaxation_time_1e18_per_ohm_m_s": {"300 K": [0.0039, 0.039, 0.39, 3.2], "600 K": [0.017, 0.03, 0.28, 2.5], "900 K": [0.62, 0.32, 0.26, 2.0]}, "conductivity_over_relaxation_time_by_axis_1e18_per_ohm_m_s": {"a": {"300 K": [0.0023, 0.023, 0.23, 1.7], "600 K": [0.0018, 0.016, 0.16, 1.4], "900 K": [null, null, 0.13, 1.1]}, "c": {"300 K": [0.0071, 0.071, 0.7, 6.3], "600 K": [0.048, 0.058, 0.52, 4.6], "900 K": [1.8, 0.94, 0.52, 3.7]}}, "undoped_seebeck_coefficient_microvolt_per_K": {"600 K": -634, "900 K": -429}, "undoped_seebeck_coefficient_with_scattering_by_density_of_states_microvolt_per_K": {"600 K": -704, "900 K": -484}, "undoped_seebeck_coefficient_by_axis_microvolt_per_K": {"a": {"600 K": null, "900 K": null}, "c": {"600 K": -647, "900 K": -437}}, "undoped_conductivity_over_relaxation_time_1e18_per_ohm_m_s": {"600 K": 0.045, "900 K": 0.68}, "undoped_conductivity_over_relaxation_time_by_axis_1e18_per_ohm_m_s": {"a": {"600 K": null, "900 K": null}, "c": {"600 K": 0.13, "900 K": 2.0}}, "undoped_carriers_of_each_sign_per_cm3": {"600 K": 3.6e+17, "900 K": 5.5e+18}, "fermi_level_below_the_valence_band_top_eV": {"300 K": [-0.16, -0.1, -0.04, 0.04], "600 K": [-0.36, -0.25, -0.13, 0.01], "900 K": [-0.45, -0.39, -0.23, -0.03]}, "conductivity_mass_in_electron_masses": {"300 K": [7.1, 7.2, 7.3, 8.7], "600 K": [9.9, 9.9, 10, 11], "900 K": [13, 13, 13, 14]}, "seebeck_mass_in_electron_masses": {"300 K": [5.2, 5.2, 5.1, 4.1], "600 K": [3.7, 3.7, 3.7, 3.2], "900 K": [3.2, 3.2, 3.1, 2.9]}, "highest_power_factor_over_relaxation_time_1e10_W_per_m_K2_s": {"300 K": 5.2, "600 K": 6.3, "900 K": 7.0}, "doping_at_that_power_factor_per_cm3": {"300 K": 4e+20, "600 K": 7e+20, "900 K": 1e+21}, "seebeck_coefficient_at_that_power_factor_microvolt_per_K": {"300 K": 187, "600 K": 192, "900 K": 187}, "gap_of_these_bands_eV": 0.74}, "ground_state": {"method": "r²SCAN+rVV10", "program": "dft", "energy_above_hull_meV_per_atom": 0, "magnetic_order": "none"}, "notes_on_the_results": {"notes": ["The holes are so heavy that they may hop rather than move in bands, which the calculation assumes.", "The bands are r²SCAN's, corrected by a fit to HSE06's own levels at 36 k-points. Near the edges the fit misses a point that is left out of it by about 4 meV, on average.", "The bands have a gap of 0.74 eV.", "Within 0.3 eV of their top, the valence bands have maxima at Γ (one valley), at the zone-boundary point k = (1, 0, 0) (one valley), at Γ (one valley, 0.03 eV lower), at a point near k = (0, 0, 0.58) (2 valleys, 0.12 eV lower) and further off at other points. Here k is in the reciprocal axes of the conventional cell. Valleys with a barrier of under 15 meV between them count as one. Where two bands cross, the interpolation can make the crossing look like a valley.", "The sums count the calculated bands' states within 1.2 eV of the band edges, with BoltzTraP2's limit on the Fermi function's argument (fd._FD_XMAX) set to 60. For the second set, our script finds the mean squared velocity at each energy in bins of 0.005 meV, on up to eight randomly shifted k-meshes.", "BoltzTraP2 interpolated the bands from 706 k-points that symmetry leaves distinct, and misses further points near the edges by about 1 meV. The crystal's lattice planes lie up to 9.6 Å apart, so each k-point near a band edge was put on a line of 12 across the zone, at right angles to those planes. As a check, the sums were repeated with lines of half as many, with other random shifts. That changes the given tables of Seebeck coefficients and conductivities by 3% or less, with a coefficient's size taken as at least 86 μV/K and at most 500. The values along an axis are null wherever it conducts under 2% as well as the best, since the fit's errors of a few meV can exceed the bands' own dispersion along it.", "The undoped crystal's own electrons and holes change the coefficient by 10 μV/K or more up to 10¹⁹ per cm³ at 600 K and up to 10²⁰ at 900 K, and the second set's often at heavier doping and lower temperature too. Those values, of which some even have their sign reversed, hang on the gap, and on giving electrons and holes the same relaxation time.", "The undoped values hang on the gap, and the coefficient above all on the assumption that electrons and holes have the same relaxation time. At 300 K so few carriers cross the gap that they aren't given.", "The values without an axis are for grains of all orientations side by side. It can conduct under 5% as well in the plane of a and b as it does at best, so the coefficient there is of little use, and a few carriers of the other sign can set it.", "The highest power factor is sought among the dopings of 10¹⁷ to 10²¹ per cm³ that give the coefficient the carriers' own sign, and leave the Fermi level within 0.5 eV of the gap. At 900 K it is still rising at one of those limits.", "The remaining notes are on the crystal's structure and ground state.", "In r²SCAN+rVV10, a gap as narrow as this crystal's is often half the real one, or less."]}, "run_times": {"this_property": ["r²SCAN single point, 2 runs (16 atoms): 13 s (24 k-points) and 18 s (81 k-points) on 4 vCPUs (Intel Xeon).", "r²SCAN single point with band energies, 2 runs (16 atoms, 45 k-points): 19 s (bands at 10 k-points) and 20 s (bands at 36 k-points) on 4 vCPUs.", "r²SCAN+SOC single point with band energies, 13 runs (16 atoms, 45 k-points): from 15 s (bands at 6 k-points) to 4.0 min (bands at 70 k-points) on 16 vCPUs, summing to 20 min.", "Gaussian-process model of a hybrid's correction to the bands, 3 runs: 5 s each on 4 vCPUs (Intel Xeon), summing to 15 s.", "HSE06+SOC single point with band energies, 5 runs (16 atoms, 3×3×3 k-mesh, bands at 6 k-points, light settings): 3.9 to 7.4 min each on 16 vCPUs, summing to 27 min.", "BoltzTraP2, band interpolation and Boltzmann transport, 2 runs (16 atoms, 13 bands): 20 s (706 irreducible k-points) and 24 s (582 irreducible k-points) on 4 vCPUs (AMD EPYC).", "BoltzTraP2, band interpolation and search for valleys (16 atoms, 13 bands, 431 irreducible k-points): 9 s on 4 vCPUs (AMD EPYC).", "Together these used 13 vCPU-hours."]}}